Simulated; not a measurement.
{"formula": "MgB4", "space_group": "Pnma", "property": "core-level binding energy in X-ray photoemission", "of": {"line": "B 1s"}, "method": {"name": "HSE06 without the valence electrons' spin–orbit coupling, with a core electron taken out of one atom in a supercell of 80 atoms, and the valence electrons relaxed (ΔSCF)", "program": "dft", "known_error": "In our tests without moments, this calculation in HSE06 missed 25 measured lines of B to Ti by 0.45 eV on average, mostly on the low side."}, "notes": ["The hole leaves the supercell charged. The DFT code adds 0.22 eV for its periodic images, with the electrons' permittivity of 8.9 to 12.6 that it gives in r²SCAN.", "Counted from the valence band's top, an energy tells as much of that top as of the atom's charge, and a spectrum that is counted from the Fermi level would lie higher.", "The sites of B are numbered as the structure lists them, and a value without a site is the mean over its atoms.", "The energies are the calculation's own, with no measured line to set their scale. In the supercell, the DFT code's search for a lower state of the electrons was off. Satellites, vibrations and surfaces are left out."], "caution": "The crystal's structure or ground state is in some doubt; see the notes after the results.", "values": {"binding_energy_from_the_valence_band_top_eV": 188.12, "binding_energy_from_the_valence_band_top_by_site_eV": {"B1": 188.63, "B2": 187.62, "B3": 188.12}, "counted_from": "the valence band's top"}, "structure": {"cell": {"a": 5.483, "b": 4.38, "c": 7.398}, "sites": [["Mg", "4c", 0.043, 0.25, 0.1386], ["B", "4c", 0.0521, 0.25, 0.6478], ["B", "4c", 0.2214, 0.25, 0.8477], ["B", "8d", 0.1328, 0.0581, 0.4372]], "relaxed_in": "r²SCAN", "starting_structure": "a measured one from the Crystallography Open Database"}, "ground_state": {"method": "r²SCAN", "program": "dft", "energy_above_hull_meV_per_atom": 0, "magnetic_order": "none"}, "notes_on_the_results": {"notes": ["The same calculation in plain r²SCAN gives a mean of 188.56 eV. Part of that difference is the core's own, and alike in all of the element's crystals.", "The remaining notes are on the crystal's structure and ground state.", "In r²SCAN, a gap as narrow as this crystal's is often half the real one, or less."]}, "run_times": {"this_property": ["HSE06 single point (20 atoms, 64 k-points): 28 s on 16 vCPUs (AMD EPYC).", "r²SCAN DFPT permittivity and Born charges with their ground state (20 atoms, 180 k-points, 1,568-point k-mesh for the field's response in a reduced basis): 2.2 min on 16 vCPUs (Intel Xeon).", "pydefect, image-charge correction: 2 s on 4 vCPUs (AMD EPYC).", "HSE06 ΔSCF core-level binding energy from a ground state and a spin-polarised core-hole run, 3 runs (80 atoms, 16 k-points): 12 to 28 min each on 32 vCPUs (AMD EPYC), summing to 54 min.", "r²SCAN single point (20 atoms, 64 k-points): 3 s on 4 vCPUs (AMD EPYC).", "r²SCAN ΔSCF core-level binding energy from a ground state and a spin-polarised core-hole run, 3 runs (80 atoms, 16 k-points): 60 s to 3.2 min each on 16 vCPUs, summing to 5.9 min.", "Together these used 31 vCPU-hours."]}}